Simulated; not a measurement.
{"formula": "GaPaV2O8", "space_group": "Cmmm", "property": "refractive index and optical absorption", "method": {"name": "r²SCAN by independent particles, moved to HSE06's gap, without excitons, local fields, phonons or spin–orbit coupling", "program": "dft", "known_error": "We have no test on magnets, and in our tests on 54 other crystals with direct gaps over 1.2 eV, it missed the refractive index measured below the gap by 3% on average."}, "notes": ["The onsets share the error of HSE06's gap. In our tests on seven magnetic oxides of Ti or V, HSE06's gap was 0.9 to 2.2 eV wider than the measured one.", "The remaining notes are on the crystal's structure and ground state.", "Few compounds of Pa have been made, so a missing competing phase is likelier than usual.", "r²SCAN can choose the wrong magnetic order, or give one to a crystal that really has none."], "caution": "Some of these results are doubtful; see the notes after them.", "values": {"refractive_index_at_long_wavelengths": 2.27, "electronic_permittivity": 5.14, "refractive_index_at_589_nm": 2.35, "refractive_index_at_589_nm_by_polarisation": {"along a": 2.44, "along b": 2.24, "along c": 2.36}, "birefringence_at_long_wavelengths": 0.18, "birefringence_at_589_nm": 0.209, "abbe_number": 19, "onset_of_direct_absorption_at_1_per_μm_eV": 3.21, "onset_above_band_gap_eV": 0.22, "onset_of_direct_absorption_at_10_per_μm_eV": 3.27, "direct_absorption_at_589_nm_per_μm": 0, "efficiency_of_an_ideal_solar_cell_0.5_μm_thick_by_direct_absorption_percent": 2.6}, "structure": {"cell": {"a": 6.424, "b": 6.58, "c": 6.342}, "sites": [["Ga", "2a", 0, 0, 0], ["Pa", "2d", 0, 0, 0.5], ["V", "4l", 0, 0.5, 0.2233], ["O", "4i", 0, 0.3054, 0], ["O", "4j", 0, 0.3168, 0.5], ["O", "8o", 0.2113, 0, 0.2262]], "relaxed_in": "r²SCAN", "starting_structure": "a calculated one from the Alexandria database"}, "ground_state": {"method": "r²SCAN", "program": "dft", "energy_above_hull_meV_per_atom": 105, "magnetic_order": "antiferromagnetic"}, "notes_on_the_results": {"notes": ["Every transition is moved up by 2.16 eV, which makes the least direct gap 3.02 eV, as in HSE06. The band gap in HSE06 is 2.99 eV, and without phonons nothing is absorbed between the two.", "The transition across r²SCAN's least direct gap is forbidden or nearly so: its Kane energy 2|p|²/m is under 0.01 eV. No transition at that point up to 3.0 eV higher has a mean Kane energy of 1 eV.", "Some polarisation reaches 1 per μm at 3.13 eV, and at 3.27 eV all of them do, a spread of 0.14 eV. By axis, it is first reached at 3.20 eV along a, 3.23 eV along b and 3.13 eV along c. In between, the strongest absorption falls back to 0.94 per μm, at 3.19 eV.", "Up to 10 eV, the mean ε₂, smoothed by 0.1 eV, has peaks of 1.2 at 3.3 eV, 6.1 at 5.8 eV and 6.0 at 8.1 eV.", "Sunlight (AM1.5G) offers 1.9 mA/cm² above the band gap of 2.99 eV, of which a film 500 nm thick on a mirror, with no reflection at its front, absorbs 1.0. With only the radiative loss of a perfect absorber with that gap, a film's efficiency would be 2.6%. That is as uncertain as the absorption near the edge.", "The shift exceeds the gap that it corrects, so the strength of the absorption near the edge is uncertain. Where that absorption is strong, the index is uncertain too, even at long wavelengths. In a magnet one shift for all transitions is crude, and those within an ion's own shell, which colour many such crystals, are missing. If p, d or f levels of Pa form a band edge, spin–orbit coupling mixes them, which can brighten a weak or forbidden transition, though not one that parity forbids, and can shrink the spread between polarisations. r²SCAN misplaces the f levels of Pa, so the transitions from or to them are unreliable.", "The remaining notes are on the crystal's structure and ground state.", "Without a U, the gap in r²SCAN of a compound with moments on an open d shell can be several times too narrow."]}, "run_times": {"this_property": ["HSE06 single point with band energies (24 atoms, 36 k-points, bands at 6 k-points, spin-polarised): 6.1 min on 16 vCPUs (Intel Xeon).", "r²SCAN single point with independent-particle optics, 2 runs (24 atoms, 128 k-points, spin-polarised): 51 s (1 k-point for the optics, 74 empty bands) and 9.2 min (107 empty bands, k·p interpolation between the k-points) on 16 vCPUs (Intel Xeon).", "Together these used 4.3 vCPU-hours."]}}